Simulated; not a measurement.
{"formula": "Sr2ZnSbP", "space_group": "P2_1/m", "property": "point defect", "of": {"defect": "C on P's site"}, "method": {"name": "DD-RSH-CAM supercell at one k-point, with the atoms held where r²SCAN+rVV10 left them after a search in PBEsol, and corrected for its size", "program": "Our DFT code for the hybrid's energies, with VASP 6.6.1 for the search and the defect's orbitals, our DFT code for the band gap and the permittivities, and pydefect 0.10.1 for the correction", "known_error": "Four deep acceptors' levels were 0.4 to 1.2 eV deeper than measured. Those checks against measurement, and any on this hybrid's levels in the notes, took its energies from VASP, and weren't repeated with our DFT code's, which are used here."}, "notes": ["Charges from +3 to −1 were calculated, in a supercell of 50 atoms whose images lie 11.1 Å apart. There, at one mean-value k-point, away from Γ, VASP relaxed 18 defect structures with PBEsol, and then, with r²SCAN+rVV10, the best at each charge that the defect held. A relaxation stops, often at its first step in the second functional, once it is predicted to gain under 4 meV more in the first or 8 meV in the second, and that gain is counted. One that runs out of steps may have up to 50 meV left. The size correction (after Kumagai and Oba) uses a static permittivity of 12.8 to 18.1 by axis.", "Only the nearest neighbours are listed, so longer bonds may be left out.", "The remaining notes are on the crystal's structure and ground state.", "Without spin–orbit coupling, a narrow gap in r²SCAN+rVV10 of a compound of Sb, Te, Hg or Tl can be too wide as well as too narrow."], "values": {"host_band_gap_eV": 1.13, "stable_charges": [0, -1], "transition_levels": [{"charges": "0/-1", "above_valence_band_eV": 0.47, "below_conduction_band_eV": 0.66}]}, "structure": {"cell": {"a": 7.528, "b": 4.423, "c": 9.309, "beta": 106.76}, "sites": [["Sr", "2e", 0.1894, 0.25, 0.3951], ["Sr", "2e", 0.2263, 0.25, 0.9698], ["Zn", "2e", 0.5143, 0.25, 0.7379], ["Sb", "2e", 0.6901, 0.25, 0.3018], ["P", "2e", 0.8259, 0.25, 0.8234]], "relaxed_in": "r²SCAN+rVV10", "starting_structure": "a calculated one from the Alexandria database"}, "ground_state": {"method": "r²SCAN+rVV10", "program": "our DFT code", "energy_above_hull_meV_per_atom": 9, "magnetic_order": "none"}, "notes_on_the_results": {"notes": ["VASP then ran DD-RSH-CAM on three of the defect's structures and on the perfect cell, with the atoms held. Those are the states that were stable in r²SCAN or might become so, and the hybrid hasn't tested any other charge. The valence-band top is the perfect cell's highest level, moved by r²SCAN's step from its k-point to the true top, and the gap of 1.1 eV is DD-RSH-CAM's by our DFT code. These values leave out spin–orbit coupling, which narrows the ground state's gap by 0.03 eV. DD-RSH-CAM's share of exact exchange falls from 100% at short range to 11% at long range, which is the inverse of the crystal's electronic permittivity, and is half way between at 0.4 Å. Our DFT code then ran each of VASP's DD-RSH-CAM supercells again, with its own PAW files, starting from VASP's spins, and sought no other spin. The hybrid's energies and forces, the potentials for its size corrections and the perfect cell's levels are all our DFT code's. VASP's runs give only the shapes and heights of the defect's orbitals, which decide whether a state counts, and the atoms' shares of the spin.", "As the Fermi level rises through the gap, the defect's charge goes from 0 to −1. (0/−1) lies 0.47 eV above the valence-band top and 0.66 eV below the conduction-band bottom. No positive state was found to be stable in the gap.", "Counting from the valence-band top, the study from r²SCAN+rVV10's energies, in HSE06's gap of 1.0 eV, has (0/−1) at 0.39 eV. That puts (0/−1) 0.61 eV below HSE06's conduction-band bottom.", "At a charge of −1, it has 1 Zn at 1.92 Å and 5 Sr at 2.61 to 2.83 Å, where P had 1 Zn at 2.25 Å and 5 Sr at 2.93 to 3.03 Å. At a charge of 0, with one unpaired electron and 74% of the atoms' spin on one C, it has 1 Zn at 1.92 Å and 5 Sr at 2.73 to 2.93 Å, where P had 1 Zn at 2.25 Å and 5 Sr at 2.93 to 3.03 Å."]}, "run_times": {"this_property": ["Our DFT code, r²SCAN DFPT permittivity and Born charges with their ground state (10 atoms, 72 k-points, 216-point k-mesh for the density and further k-points of its own for the field's response): 2.0 min on 16 vCPUs (AMD EPYC).", "Our DFT code, RPA@r²SCAN dielectric matrix at one q-point with its ground state (10 atoms, 2 k-points, 1,238 empty bands, 150 eV screening cutoff): 34 s on 16 vCPUs (Intel Xeon).", "Our DFT code, DD-RSH-CAM single point (10 atoms, 48 k-points): 72 s on 16 vCPUs (Intel Xeon).", "Our DFT code, DD-RSH-CAM's screened stand-in single point with band energies (10 atoms, 48 k-points, bands at 1 k-point): 85 s on 16 vCPUs (Intel Xeon).", "Our DFT code, r²SCAN single point, 2 runs (10 atoms): 16 s (36 k-points) and 20 s (140 k-points) on 4 vCPUs (AMD EPYC).", "Our DFT code, r²SCAN single point with band energies (10 atoms, 72 k-points, bands at 134 k-points): 14 s on 16 vCPUs (AMD EPYC).", "Our DFT code, r²SCAN single point with band energies, 2 runs (10 atoms, 72 k-points): 12 s (bands at 16 k-points) and 14 s (bands at 15 k-points) on 4 vCPUs (AMD EPYC).", "Our DFT code, HSE06 single point with band energies (10 atoms, 48 k-points, bands at 1 k-point): 1.7 min on 16 vCPUs (Intel Xeon).", "Our DFT code, r²SCAN single point with band energies (10 atoms, 72 k-points, bands at 4 k-points): 16 s on 4 vCPUs (Intel Xeon).", "Our DFT code, r²SCAN DFPT Γ-point phonons, permittivity and Born charges with their ground state (10 atoms, 72 k-points, 216-point k-mesh for the density and further k-points of its own for the field's response): 2.6 min on 16 vCPUs (Intel Xeon).", "pydefect, finite-size charge corrections, 25 runs: 2 to 3 s each on 4 vCPUs, summing to 57 s.", "pydefect, finite-size charge corrections: 4 s on 16 vCPUs (AMD EPYC).", "Our DFT code, DD-RSH-CAM single point of a supercell, 4 runs (50 atoms, 1 k-point): from 3.0 min to 5.9 min (spin-polarised) on 4 vCPUs (Intel Xeon), summing to 17 min.", "Its runs, timed or not, include those on the perfect crystal, and the semilocal search for the defect's structures."]}}